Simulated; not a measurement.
{"material": "amorphous SiO₂/largely crystalline HfO₂ with an oxide layer of 75% Th and 25% Mo", "family": "dipole layers between amorphous silica and largely crystalline hafnia", "design": {"dopant": "Mo", "codopant": "Th", "share": 75}, "added_cations_1e14_per_cm2": {"Mo": 1.81, "Th": 5.44}, "method": "Learned potentials made this structure. NEP89 quenched the two films, and PET-MAD relaxed them, and then, with every mass set to 25 u, melted the middle of the stack at 5000 K, held it at 3200 K for 4.5 ps, cooled it to 1400 K in 9 ps and then to 100 K, and relaxed it. r²SCAN at 500 eV (PAW, Γ point, dipole correction) then relaxed it for up to 12 steps, towards 0.12 eV/Å. Atoms tagged 0 stayed where the potentials put them, and those tagged 2 moved as one body. The undoped stacks' and crystalline oxides' values were calculated beforehand in the DFT code, with the same PAW files. A threshold shift is the vacuum step of a blank, which is the same stack with a layer of HfO₂, less this stack's.", "check_against_measurements": "This method missed its check: for six elements, differences between mean shifts were 0.32 V off, where 0.25 was allowed and predicting no change gives 0.44. That supports a large change's direction, and not its size. The other quantities are unchecked. No measured shift was compared for Mo. No measured shift was compared for Th.", "limits": "There is no silicon channel, gate metal or fixed charge, and the layer was put at the interface by hand. The potentials have no explicit long-range electrostatics. PET-MAD's energies favour large dipoles more than r²SCAN's do, so it probably exaggerates differences between layers. The slab's free faces can set its gap. The melt's height is fixed by an assumed volume for each oxide, which the added thickness mostly repeats.", "note": "This is one small glass. Its step scatters from glass to glass by 0.6 to 1.2 V, depending on the layer, so only the mean of many is a prediction. A state's shares are as the DFT code divides it among the atoms, and another division would give other shares.", "zero_of_the_shifts": "The blank only adds HfO₂ to HfO₂, which should shift nothing, yet its vacuum step lies 0.26 ± 0.05 V from that of the stack with no layer, for an unknown cause. So the zero of these shifts is unsure by about that much, and those from the blank were mostly more negative than the measured ones.", "threshold_shift_of_all_cells_V": {"mean": -0.302, "standard_error": 0.068, "cells": 125, "mean_from_the_stack_with_no_layer": -0.033}, "r2SCAN": {"vacuum_step_hafnia_less_silica_eV": -2.734, "slab_gap_eV": 2.729, "highest_filled_state_shares": {"Si": 0.03, "O": 0.96, "Hf": 0.0, "Th": 0.01, "Mo": 0.0}, "lowest_empty_state_shares": {"Si": 0.01, "O": 0.39, "Hf": 0.01, "Th": 0.04, "Mo": 0.55}, "threshold_shift_V": 1.226, "largest_force_left_eV_per_angstrom": 0.114, "dopants": {"Mo": {"effective_coordination_number": 4.06, "oxygen_bond_angstrom": 1.793, "share_of_its_oxygens_on_Si": 0.22, "share_of_its_oxygens_on_Hf": 0.22}, "Th": {"effective_coordination_number": 5.68, "oxygen_bond_angstrom": 2.343, "share_of_its_oxygens_on_Si": 0.38, "share_of_its_oxygens_on_Hf": 0.53}}, "Si_O_Si_bridges": 41, "oxygens_on_one_Si": 14, "O_O_bonds": 0}, "structure_from_the_learned_potentials": {"cell_angstrom": [10.5, 10.5, 30.0], "elements": "Si O O O O O O Si O Si O O Si O Si Si O O O O O O O Si O Si Si Si O Si O O Si O Si O O O Si Si O O O O O O Si Si O O O O O O Si Si O O O O O Si Si O O O O Si O Si O Si O Hf Hf O Hf Hf Hf O O Hf Hf O O Hf Hf O Hf O O O O O O O Hf O Hf Hf O O O Hf O O O O O O Hf O O Hf O O O Hf O O O Hf O O O Hf O Hf O O O O O O O Hf Hf O Hf Hf O O O O O O O Th Th Mo O O O Th O O Th O O O Th O O Mo O O Th O O O", "tags": "00010101010100010110011010101001110000010110100111100011001011001011111012222121222122121121212221111221221122111111122222211221112121211221211111111111111111111111111111", "positions_angstrom": [[4.192, 7.309, 6.203], [10.113, 2.678, 6.879], [5.676, 0.878, 5.081], [5.173, 4.582, 11.811], [7.445, 2.252, 6.586], [1.383, 9.971, 11.563], [2.158, 2.069, 6.357], [6.175, 9.336, 11.134], [2.629, 6.923, 5.975], [1.671, 0.976, 12.101], [1.363, 6.406, 8.303], [0.151, 5.854, 10.646], [7.486, 5.762, 8.537], [6.693, 7.176, 8.424], [5.198, 10.013, 5.9], [8.334, 0.294, 9.722], [8.448, 8.192, 6.336], [7.699, 5.417, 10.077], [2.684, 8.681, 17.018], [10.499, 6.681, 5.936], [5.989, 3.708, 5.213], [3.883, 3.242, 9.886], [2.662, 4.81, 11.398], [3.377, 1.341, 7.153], [2.095, 7.201, 10.821], [1.363, 6.176, 6.676], [10.476, 9.274, 11.126], [5.959, 2.256, 5.963], [5.262, 10.016, 12.304], [1.162, 3.162, 7.039], [6.44, 9.789, 6.921], [9.897, 8.258, 12.226], [0.904, 7.043, 9.689], [9.509, 0.055, 10.804], [8.837, 1.728, 7.184], [5.156, 6.067, 5.843], [8.263, 9.516, 8.739], [6.666, 4.734, 7.583], [5.213, 7.354, 9.041], [9.03, 3.832, 16.231], [4.788, 8.552, 5.297], [3.218, 1.138, 12.596], [4.604, 5.946, 9.709], [4.737, 2.256, 7.063], [6.924, 0.176, 10.522], [1.644, 3.34, 8.594], [6.424, 5.077, 5.989], [4.769, 0.884, 12.989], [10.298, 4.888, 16.206], [0.658, 1.296, 13.32], [7.454, 4.411, 12.905], [8.926, 6.031, 7.854], [8.643, 1.626, 8.791], [3.774, 10.405, 6.569], [5.975, 3.799, 12.982], [7.554, 6.187, 15.246], [4.245, 7.67, 7.8], [7.83, 5.786, 5.488], [5.19, 8.62, 10.043], [1.404, 4.589, 6.352], [0.975, 5.921, 13.146], [1.522, 5.901, 11.662], [8.938, 6.659, 6.343], [8.978, 0.225, 6.571], [10.089, 8.18, 16.659], [2.813, 1.052, 8.65], [0.128, 8.445, 9.685], [2.511, 2.393, 9.571], [1.612, 2.011, 10.847], [4.105, 4.687, 10.626], [6.161, 6.421, 14.378], [8.029, 9.513, 7.129], [1.533, 6.476, 17.276], [9.596, 1.525, 24.492], [4.348, 9.358, 23.392], [0.85, 7.919, 24.916], [6.097, 1.523, 24.493], [8.753, 3.049, 19.749], [9.596, 6.774, 24.491], [0.793, 6.85, 21.409], [2.598, 8.242, 23.099], [7.846, 9.361, 23.395], [2.598, 6.771, 24.488], [5.151, 9.316, 16.356], [0.844, 5.479, 24.858], [0.847, 4.108, 23.39], [1.233, 1.368, 18.111], [7.842, 5.481, 24.865], [9.616, 6.053, 20.857], [0.88, 9.931, 21.342], [7.848, 2.673, 24.919], [9.975, 6.554, 18.88], [6.098, 2.994, 23.103], [9.822, 9.196, 19.263], [7.849, 7.923, 24.919], [4.347, 7.92, 24.917], [7.846, 4.111, 23.393], [6.086, 9.404, 19.152], [0.71, 4.928, 18.142], [6.093, 0.166, 20.719], [10.128, 1.553, 19.514], [2.598, 2.991, 23.098], [4.345, 2.67, 24.917], [3.105, 9.737, 15.44], [7.842, 0.232, 24.867], [9.585, 0.272, 22.908], [4.559, 7.041, 20.806], [7.766, 10.104, 17.122], [0.85, 2.67, 24.916], [2.593, 0.267, 22.906], [2.653, 6.366, 20.931], [6.003, 1.693, 16.533], [4.534, 4.386, 21.179], [2.696, 0.281, 20.774], [4.306, 9.639, 21.269], [4.591, 0.617, 14.605], [7.799, 4.355, 21.07], [0.848, 9.358, 23.391], [9.596, 8.246, 23.104], [6.093, 0.271, 22.907], [0.844, 0.229, 24.86], [4.347, 4.109, 23.39], [2.594, 5.517, 22.906], [4.593, 1.513, 20.333], [7.703, 1.449, 20.377], [6.098, 6.772, 24.492], [6.091, 5.52, 22.905], [6.181, 5.864, 20.754], [2.959, 4.964, 15.161], [4.517, 3.466, 17.97], [4.348, 0.229, 24.863], [7.432, 7.182, 16.493], [6.098, 8.244, 23.104], [2.43, 7.732, 19.485], [9.585, 5.521, 22.906], [3.697, 3.288, 19.721], [9.52, 0.01, 20.716], [9.597, 2.996, 23.104], [2.598, 1.522, 24.49], [0.962, 8.389, 18.181], [4.347, 5.478, 24.862], [2.12, 2.083, 20.041], [7.824, 9.58, 21.311], [10.335, 4.272, 20.172], [1.724, 3.238, 17.521], [2.052, 10.21, 18.949], [8.929, 3.652, 17.891], [8.404, 6.354, 11.971], [0.623, 6.932, 15.112], [4.363, 6.09, 14.973], [7.433, 0.072, 14.531], [5.123, 4.092, 14.396], [7.712, 4.646, 15.76], [9.92, 0.354, 14.9], [8.835, 6.605, 14.33], [9.283, 2.421, 15.527], [8.044, 7.993, 18.377], [2.72, 0.951, 16.482], [7.867, 7.004, 20.717], [6.151, 6.433, 18.848], [4.473, 7.98, 18.482], [7.113, 8.144, 11.686], [5.724, 2.177, 12.766], [6.478, 0.071, 16.022], [0.116, 0.325, 16.925], [2.376, 4.952, 19.571], [3.89, 2.833, 16.034], [3.506, 7.558, 14.467], [1.318, 9.325, 14.687], [4.647, 6.365, 16.648]]}, "structure_after_r2SCAN": {"cell_angstrom": [10.5, 10.5, 30.0], "elements": "Si O O O O O O Si O Si O O Si O Si Si O O O O O O O Si O Si Si Si O Si O O Si O Si O O O Si Si O O O O O O Si Si O O O O O O Si Si O O O O O Si Si O O O O Si O Si O Si O Hf Hf O Hf Hf Hf O O Hf Hf O O Hf Hf O Hf O O O O O O O Hf O Hf Hf O O O Hf O O O O O O Hf O O Hf O O O Hf O O O Hf O O O Hf O Hf O O O O O O O Hf Hf O Hf Hf O O O O O O O Th Th Mo O O O Th O O Th O O O Th O O Mo O O Th O O O", "tags": "00010101010100010110011010101001110000010110100111100011001011001011111012222121222122121121212221111221221122111111122222211221112121211221211111111111111111111111111111", "positions_angstrom": [[4.192, 7.309, 6.203], [10.113, 2.678, 6.879], [5.676, 0.878, 5.081], [5.406, 4.407, 11.705], [7.445, 2.252, 6.586], [1.472, 10.047, 11.601], [2.158, 2.069, 6.357], [6.297, 9.258, 11.122], [2.629, 6.923, 5.975], [1.99, 1.018, 12.053], [1.363, 6.406, 8.303], [0.378, 5.936, 10.744], [7.486, 5.762, 8.537], [6.693, 7.176, 8.424], [5.198, 10.013, 5.9], [8.373, 0.294, 9.718], [8.448, 8.192, 6.336], [7.784, 5.444, 10.076], [3.373, 8.552, 17.121], [10.499, 6.681, 5.936], [5.989, 3.708, 5.213], [3.944, 3.247, 9.8], [2.894, 4.851, 11.439], [3.377, 1.341, 7.153], [2.344, 7.26, 10.71], [1.363, 6.176, 6.676], [10.579, 9.339, 11.125], [5.959, 2.256, 5.963], [5.536, 9.872, 12.435], [1.162, 3.162, 7.039], [6.44, 9.789, 6.921], [10.03, 8.309, 12.218], [1.057, 7.104, 9.695], [9.592, 0.087, 10.761], [8.837, 1.728, 7.184], [5.156, 6.067, 5.843], [8.263, 9.516, 8.739], [6.666, 4.734, 7.583], [5.213, 7.354, 9.041], [9.3, 3.734, 16.399], [4.788, 8.552, 5.297], [3.612, 1.105, 12.148], [4.713, 5.918, 9.704], [4.737, 2.256, 7.063], [6.979, 0.145, 10.539], [1.644, 3.34, 8.594], [6.424, 5.077, 5.989], [5.021, 0.834, 12.879], [10.604, 4.748, 16.599], [1.295, 1.38, 13.468], [7.754, 4.335, 12.789], [8.926, 6.031, 7.854], [8.643, 1.626, 8.791], [3.774, 10.405, 6.569], [6.292, 3.704, 12.865], [7.974, 6.2, 15.322], [4.245, 7.67, 7.8], [7.83, 5.786, 5.488], [5.221, 8.6, 10.08], [1.404, 4.589, 6.352], [1.456, 6.148, 13.178], [1.823, 6.013, 11.648], [8.938, 6.659, 6.343], [8.978, 0.225, 6.571], [10.671, 8.09, 16.866], [2.813, 1.052, 8.65], [0.276, 8.5, 9.696], [2.553, 2.415, 9.548], [1.692, 2.084, 10.867], [4.275, 4.628, 10.593], [6.626, 6.39, 14.387], [8.029, 9.513, 7.129], [2.183, 6.365, 17.197], [10.396, 1.392, 24.563], [5.148, 9.225, 23.462], [1.649, 7.786, 24.986], [6.896, 1.39, 24.563], [9.344, 2.835, 19.74], [10.396, 6.641, 24.562], [1.613, 6.469, 21.476], [3.398, 8.108, 23.169], [8.645, 9.228, 23.465], [3.397, 6.638, 24.559], [5.735, 9.254, 16.267], [1.643, 5.345, 24.928], [1.647, 3.974, 23.46], [1.931, 1.238, 18.156], [8.642, 5.348, 24.935], [10.372, 5.815, 20.87], [1.649, 9.766, 21.426], [8.648, 2.54, 24.989], [10.873, 6.564, 19.03], [6.897, 2.86, 23.173], [10.551, 9.153, 19.31], [8.648, 7.789, 24.989], [5.146, 7.786, 24.988], [8.645, 3.978, 23.463], [6.834, 9.155, 19.171], [1.502, 4.816, 18.15], [6.85, -0.09, 20.764], [10.837, 1.465, 19.626], [3.397, 2.858, 23.168], [5.144, 2.537, 24.987], [3.617, 9.602, 15.48], [8.642, 0.098, 24.937], [10.385, 0.139, 22.978], [5.363, 6.892, 20.85], [8.407, 10.105, 17.186], [1.649, 2.536, 24.987], [3.392, 0.134, 22.977], [3.488, 6.112, 20.958], [6.524, 1.548, 16.29], [5.287, 4.25, 21.235], [3.453, 0.103, 20.815], [5.068, 9.471, 21.355], [4.647, 0.684, 14.473], [8.607, 4.205, 21.174], [1.647, 9.224, 23.461], [10.395, 8.113, 23.174], [6.892, 0.137, 22.977], [1.643, 0.095, 24.93], [5.146, 3.975, 23.46], [3.393, 5.384, 22.976], [5.382, 1.304, 20.372], [8.412, 1.244, 20.501], [6.897, 6.638, 24.562], [6.891, 5.387, 22.976], [6.966, 5.73, 20.789], [3.375, 4.89, 15.132], [5.144, 3.193, 17.975], [5.147, 0.095, 24.933], [7.87, 7.274, 16.531], [6.898, 8.111, 23.174], [3.223, 7.492, 19.523], [10.384, 5.388, 22.976], [4.506, 3.071, 19.778], [10.28, -0.097, 20.795], [10.396, 2.862, 23.174], [3.397, 1.389, 24.56], [1.708, 8.198, 18.327], [5.146, 5.344, 24.932], [2.902, 1.918, 20.088], [8.609, 9.404, 21.384], [10.934, 4.138, 19.877], [2.342, 3.108, 17.467], [2.69, 10.037, 19.044], [8.894, 3.244, 17.923], [8.593, 6.347, 11.945], [1.03, 6.87, 15.186], [4.8, 5.973, 14.951], [8.028, -0.134, 14.519], [5.508, 4.066, 14.304], [8.074, 4.672, 15.883], [10.438, 0.442, 14.937], [9.292, 6.524, 14.416], [9.633, 2.454, 15.486], [8.849, 7.896, 18.404], [3.356, 0.781, 16.661], [8.666, 6.84, 20.72], [6.905, 6.197, 18.875], [5.229, 7.715, 18.393], [7.275, 8.065, 11.575], [6.068, 2.072, 12.75], [7.125, -0.083, 16.03], [0.632, 0.507, 16.958], [3.161, 4.729, 19.587], [4.409, 2.692, 15.998], [3.999, 7.506, 14.534], [1.776, 9.242, 14.861], [5.172, 6.102, 16.648]]}, "run_times": ["melt and quench of 2 cells with the learned potential PET-MAD, 64 runs (170 atoms): 2,316 to 6,025 s each on 4 vCPUs (AMD EPYC, Intel Xeon).", "r²SCAN relaxation, 127 runs (170 atoms): 137 to 1,621 s each on 16 vCPUs (AMD EPYC, Intel Xeon).", "HSE06 single point, 4 runs (170 atoms): 528 to 2,302 s each on 16 vCPUs (AMD EPYC, Intel Xeon)."]}